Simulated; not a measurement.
{"material": "amorphous Al₈₀Hf₂₀ oxynitride with 50% N", "family": "amorphous high-κ oxides", "design": {"base": "Al", "second": "Hf", "second_percent": 20, "third": null, "third_percent": 0, "fourth": null, "fourth_percent": 0, "nitrogen": 50}, "nominal_atomic_percent": {"Al": 35.09, "Hf": 8.77, "N": 28.07, "O": 28.07}, "method": "One cell of this glass, which learned potentials quenched from the melt and DFT then relaxed. One cell's values scatter about the glass's. Springs kept the hot anions from pairing. So fast a quench leaves more disorder than a real glass has, and the composition may really crystallise or unmix. VASP then calculated the cells in r²SCAN+rVV10 at one k-point, without spin. A cell counts as relaxed if no force is over 0.15 eV/Å. A learned potential proposes how the ions follow a strain or a field, and directions in which it slides are pinned. That can leave one cell's modulus a fifth too high. The moduli are Voigt's averages, an upper bound. Neighbours are counted within 1.32 times the cation's usual distance to its three nearest anions, and their means are over the cations. The mean bond length averages each kind of bond's median. The formation energy is from the elements' crystals and molecules, whose runs had their own cutoff and k-meshes, with no correction. The electrons' responses are plain r²SCAN's. The spectrum is of independent electrons on a finer mesh, with the empty bands raised by HSE06's shift. Tauc's line is fitted where α is 30,000 to 200,000 per cm, and no gap is given where it ends well below the cells' lowest transitions. The index is at 633 nm, from ε∞ in a finite field, with that spectrum's dispersion.", "check_against_measurements": {"summary": "Against measurements on dense films and bulk glasses of oxides and oxynitrides, this method's mean error, and its root-mean-square error in a change, were: density 1% low and 5% (45 cases); Young's modulus 18% low and 21% (29 cases); index 1% high and 3% (34 cases); dielectric constant κ 3% low and 37% (76 cases); Tauc gap 13% low and 23% (31 cases, and 1 with no value). Over amorphous materials of all sorts, they were 1% high and 2% for 50 bond lengths, and 1% high and 13% for 53 coordination numbers. No formation energy or thermal conductivity was compared.", "properties": {"density": {"bar": "met", "least_change_taken_as_resolved": "12%"}, "Young's modulus": {"bar": "missed, with an error in a change of 21% (23% among films), against a bar of 11% and 64% for predicting no change", "least_change_taken_as_resolved": "26%"}, "refractive index": {"bar": "missed, with an error in a change of 4.1% among films, against a bar of 3.5% and 19% for predicting no change", "least_change_taken_as_resolved": "7%"}, "dielectric constant κ": {"bar": "missed, with an error in a change of 37% (45% among films), against a bar of 15% and 90% for predicting no change", "least_change_taken_as_resolved": "57%"}, "Tauc gap": {"bar": "missed, with an error in a change of 23%, against a bar of 9% and 39% for predicting no change", "least_change_taken_as_resolved": "26%"}, "mean bond length": {"bar": "missed, with an error in a change of 2.7% among films, against a bar of 2% and 22% for predicting no change", "least_change_taken_as_resolved": "4%"}, "mean coordination number": {"bar": "missed, with an error in a change of 13% (15% among films), against a bar of 10% and 69% for predicting no change", "least_change_taken_as_resolved": "17%"}}}, "atoms_in_the_cell": {"Al": 37, "Hf": 9, "N": 29, "O": 30}, "density_g_per_cm3": 4.972, "youngs_modulus_gpa": 192.801, "mean_coordination": 4.674, "mean_bond_length_angstrom": 1.935, "formation_energy_ev_per_atom": -2.321, "bulk_modulus_gpa": 144.345, "shear_modulus_gpa": 75.467, "failures": [], "structure_from_the_learned_potential": {"cubic_cell_side_angstrom": 10.53, "positions_angstrom": {"Al": [[4.876, 2.245, 5.258], [8.365, 6.861, 5.903], [2.628, 0.697, 6.904], [2.954, 6.299, 1.056], [3.296, 6.637, 4.231], [9.939, 1.057, 2.729], [4.89, 3.881, 0.81], [7.57, 3.684, 9.528], [8.448, 9.557, 10.309], [8.182, 0.958, 8.684], [0.5, 5.121, 6.257], [8.065, 6.708, 8.865], [10.461, 6.133, 0.644], [0.939, 6.107, 3.11], [5.617, 0.314, 0.106], [5.381, 0.084, 7.317], [6.454, 0.344, 3.104], [5.611, 5.084, 5.668], [4.967, 5.195, 9.114], [8.893, 3.895, 7.189], [4.384, 2.539, 8.668], [3.724, 4.149, 3.347], [4.094, 1.467, 2.365], [7.805, 9.546, 6.504], [1.78, 4.866, 9.073], [9.123, 8.702, 2.773], [0.516, 9.963, 8.454], [7.489, 1.835, 1.167], [4.025, 9.065, 2.209], [2.362, 7.748, 7.406], [1.997, 1.295, 3.792], [3.357, 5.493, 6.677], [10.081, 3.394, 0.679], [7.479, 2.677, 4.586], [10.093, 3.913, 3.5], [0.235, 2.566, 8.489], [7.328, 4.663, 2.219]], "Hf": [[6.02, 7.315, 0.535], [3.948, 9.24, 5.207], [1.066, 9.342, 1.461], [0.293, 8.988, 5.085], [2.107, 1.573, 0.216], [5.465, 7.798, 7.498], [3.521, 9.408, 9.53], [10.434, 1.636, 5.895], [6.593, 7.629, 3.719]], "N": [[0.271, 3.461, 6.916], [10.509, 9.92, 3.268], [7.745, 7.832, 7.339], [0.295, 2.205, 3.903], [7.43, 0.575, 10.315], [1.72, 5.887, 7.408], [3.439, 9.657, 7.385], [4.98, 9.142, 0.649], [3.957, 1.032, 9.755], [1.521, 9.978, 10.048], [1.977, 0.119, 5.221], [5.775, 1.351, 1.66], [4.524, 5.691, 0.357], [8.076, 3.562, 0.795], [8.937, 7.94, 4.536], [3.646, 7.379, 6.068], [3.915, 4.973, 5.005], [1.007, 3.34, 9.924], [3.574, 2.365, 3.914], [8.89, 2.601, 8.68], [7.075, 6.5, 2.142], [4.539, 7.844, 3.536], [1.015, 1.059, 7.743], [5.699, 3.495, 9.62], [2.7, 5.605, 2.725], [2.421, 0.464, 2.048], [4.342, 1.688, 6.954], [10.431, 4.756, 1.905], [5.878, 9.3, 5.914]], "O": [[5.067, 5.546, 7.307], [8.627, 2.613, 5.875], [8.253, 3.958, 3.608], [9.395, 10.342, 5.99], [5.596, 9.468, 8.711], [9.518, 9.361, 1.095], [3.449, 2.894, 1.246], [1.612, 6.035, 10.44], [6.776, 6.277, 5.244], [4.62, 10.352, 3.361], [7.793, 4.898, 8.243], [6.165, 3.498, 5.49], [9.328, 10.075, 8.843], [3.579, 7.482, 8.784], [10.458, 1.678, 1.138], [0.483, 5.066, 4.49], [7.154, 0.504, 7.349], [6.183, 6.567, 9.162], [0.123, 7.368, 1.987], [8.179, 1.335, 2.792], [1.565, 7.492, 4.319], [9.311, 5.505, 6.371], [3.398, 4.141, 8.576], [7.704, 8.024, 10.205], [7.326, 9.329, 2.846], [2.686, 8.107, 1.397], [6.316, 1.332, 4.557], [5.543, 4.118, 2.48], [9.477, 6.164, 9.786], [0.813, 8.656, 7.231]]}}, "structure_relaxed_by_dft": {"cubic_cell_side_angstrom": 10.525, "positions_angstrom": {"Al": [[4.872, 2.247, 5.261], [8.354, 6.854, 5.898], [2.624, 0.684, 6.921], [2.968, 6.295, 1.048], [3.296, 6.642, 4.22], [9.93, 1.057, 2.731], [4.894, 3.863, 0.803], [7.567, 3.673, 9.512], [8.44, 9.556, 10.308], [8.18, 0.955, 8.678], [0.498, 5.121, 6.259], [8.065, 6.708, 8.852], [10.472, 6.132, 0.636], [0.943, 6.097, 3.098], [5.618, 0.308, 0.093], [5.366, 0.074, 7.328], [6.444, 0.353, 3.102], [5.612, 5.073, 5.678], [4.965, 5.184, 9.104], [8.895, 3.883, 7.175], [4.376, 2.525, 8.663], [3.736, 4.156, 3.336], [4.085, 1.463, 2.362], [7.783, 9.548, 6.511], [1.787, 4.859, 9.059], [9.103, 8.721, 2.777], [0.51, 9.951, 8.459], [7.48, 1.841, 1.166], [4.035, 9.059, 2.212], [2.363, 7.759, 7.403], [1.996, 1.314, 3.789], [3.348, 5.529, 6.644], [10.077, 3.399, 0.69], [7.477, 2.673, 4.588], [10.084, 3.918, 3.512], [0.229, 2.567, 8.491], [7.327, 4.669, 2.216]], "Hf": [[6.022, 7.311, 0.53], [3.957, 9.246, 5.201], [1.061, 9.32, 1.466], [0.282, 8.975, 5.079], [2.093, 1.576, 0.215], [5.461, 7.783, 7.504], [3.52, 9.383, 9.546], [10.447, 1.615, 5.895], [6.598, 7.63, 3.73]], "N": [[0.278, 3.455, 6.912], [10.497, 9.918, 3.273], [7.746, 7.831, 7.332], [0.296, 2.214, 3.895], [7.431, 0.583, 10.312], [1.72, 5.89, 7.408], [3.434, 9.635, 7.391], [5.0, 9.141, 0.663], [3.953, 1.014, 9.747], [1.512, 9.963, 10.051], [1.946, 0.15, 5.23], [5.763, 1.351, 1.653], [4.54, 5.678, 0.355], [8.073, 3.57, 0.786], [8.915, 7.929, 4.52], [3.624, 7.384, 6.056], [3.925, 4.978, 4.993], [0.995, 3.344, 9.93], [3.576, 2.375, 3.91], [8.883, 2.598, 8.657], [7.072, 6.506, 2.139], [4.537, 7.851, 3.543], [1.016, 1.056, 7.764], [5.703, 3.479, 9.609], [2.707, 5.605, 2.719], [2.416, 0.466, 2.046], [4.329, 1.668, 6.948], [10.428, 4.763, 1.91], [5.887, 9.288, 5.917]], "O": [[5.048, 5.554, 7.304], [8.644, 2.599, 5.857], [8.244, 3.964, 3.607], [9.373, 10.335, 5.992], [5.586, 9.455, 8.723], [9.506, 9.362, 1.103], [3.443, 2.883, 1.231], [1.625, 6.023, 10.431], [6.762, 6.275, 5.241], [4.61, 10.35, 3.368], [7.8, 4.895, 8.235], [6.171, 3.489, 5.514], [9.32, 10.066, 8.84], [3.592, 7.463, 8.779], [10.455, 1.684, 1.144], [0.486, 5.074, 4.49], [7.132, 0.504, 7.365], [6.191, 6.549, 9.153], [0.154, 7.366, 1.972], [8.169, 1.346, 2.794], [1.559, 7.507, 4.305], [9.303, 5.501, 6.364], [3.398, 4.119, 8.592], [7.694, 8.023, 10.189], [7.318, 9.337, 2.853], [2.714, 8.11, 1.368], [6.307, 1.332, 4.557], [5.54, 4.108, 2.476], [9.488, 6.184, 9.771], [0.812, 8.656, 7.22]]}}, "run_times": ["melt and quench on the learned potential PET-MAD-S 1.6 (with VASP's single points, to correct its pressure), 6 runs (98 to 105 atoms): 2,846 to 7,466 s each on 4 vCPUs (AMD EPYC, Intel Xeon).", "r²SCAN+rVV10 relaxation in VASP, 6 runs (98 to 105 atoms): 203 to 911 s each on 16 vCPUs (AMD EPYC, Intel Xeon).", "r²SCAN response to a field in VASP, 4 runs (98 atoms): 597 to 900 s each on 16 vCPUs (AMD EPYC, Intel Xeon).", "r²SCAN+rVV10 force constants in VASP, 4 runs (98 atoms): 490 to 710 s each on 16 vCPUs (AMD EPYC, Intel Xeon).", "r²SCAN+rVV10 elastic constants in VASP, 6 runs (98 to 105 atoms): 619 to 802 s each on 16 vCPUs (AMD EPYC, Intel Xeon).", "HSE06 levels in VASP, 4 runs (98 atoms): 81 to 151 s each on 16 vCPUs (AMD EPYC, Intel Xeon).", "r²SCAN optical spectrum in VASP, 4 runs (98 atoms): 552 to 841 s each on 16 vCPUs (AMD EPYC, Intel Xeon)."]}